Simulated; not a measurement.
{"formula": "In3Ta3O6(BO3)2", "space_group": "P-62m", "property": "infrared spectrum", "method": {"name": "r²SCAN, from the harmonic vibrations at Γ and the Born charges", "program": "dft", "known_error": "In our tests of r²SCAN on 200 measured infrared and Raman lines of 41 crystals, half of the frequencies were within 1.6% and nine in ten within 7%, soft ones worst, but no intensity was compared with a measurement."}, "notes": ["By symmetry, the optical modes are 6A1′ + 6E″, seen in Raman spectra alone; 5A2″, seen in infrared spectra alone; 13E′, seen in both Raman and infrared spectra; and 2A1″ + 6A2′, seen in neither.", "Only a few kinds of bond are examined in naming a mode's motion, so it may also stretch others.", "The lines are at their harmonic, transverse frequencies, and a negative one is imaginary. Stability away from Γ wasn't calculated. Intensities are areas, averaged over directions and for a mole of the formula as it's written. A relative one has the largest as 100, and is null where symmetry forbids the line. Brackets give the direction of the field that is absorbed. Only the main shares of the kinetic energy are given.", "The values leave out spin–orbit coupling.", "The remaining notes are on the crystal's structure and ground state.", "The gap in r²SCAN is typically 20 to 30% too narrow, by our tests."], "caution": "Some of these results are doubtful; see the notes after them.", "values": {"infrared_active_lines": 18, "strongest_line_cm-1": null, "as_calculated_for_the_unstable_structure": {"strongest_line_cm-1": 1200, "its_intensity_km_per_mol": 7334, "total_intensity_km_per_mol": 37809, "highest_polar_longitudinal_frequency_cm-1": 1333, "lines": [{"frequency_cm-1": -70, "symmetry": "A2″ (∥ c)", "relative_intensity": 77, "raman_active": false, "kinetic_energy": "O 72%"}, {"frequency_cm-1": 30, "symmetry": "E″", "relative_intensity": null, "raman_active": true, "kinetic_energy": "Ta 93%"}, {"frequency_cm-1": 40, "symmetry": "E″", "relative_intensity": null, "raman_active": true, "kinetic_energy": "In 93%"}, {"frequency_cm-1": 47, "symmetry": "A1′", "relative_intensity": null, "raman_active": true, "kinetic_energy": "In 96%"}, {"frequency_cm-1": 49, "symmetry": "A2′", "relative_intensity": null, "raman_active": false, "kinetic_energy": "In 87%"}, {"frequency_cm-1": 57, "symmetry": "E′ (⊥ c)", "relative_intensity": 22, "raman_active": true, "kinetic_energy": "In 79%, O 17%"}, {"frequency_cm-1": 62, "symmetry": "A2″ (∥ c)", "relative_intensity": 5, "raman_active": false, "kinetic_energy": "In 57%, Ta 43%"}, {"frequency_cm-1": 67, "symmetry": "E′ (⊥ c)", "relative_intensity": 0, "raman_active": true, "kinetic_energy": "In 82%"}, {"frequency_cm-1": 132, "symmetry": "E″", "relative_intensity": null, "raman_active": true, "kinetic_energy": "O 100%", "motion": "turns BO₃ groups"}, {"frequency_cm-1": 141, "symmetry": "A2′", "relative_intensity": null, "raman_active": false, "kinetic_energy": "Ta 63%, O 29%"}, {"frequency_cm-1": 141, "symmetry": "E′ (⊥ c)", "relative_intensity": 9, "raman_active": true, "kinetic_energy": "Ta 62%, O 35%"}, {"frequency_cm-1": 179, "symmetry": "A2′", "relative_intensity": null, "raman_active": false, "kinetic_energy": "O 88%", "motion": "turns BO₃ groups"}, {"frequency_cm-1": 194, "symmetry": "A1′", "relative_intensity": null, "raman_active": true, "kinetic_energy": "Ta 51%, O 49%"}, {"frequency_cm-1": 196, "symmetry": "A1″", "relative_intensity": null, "raman_active": false, "kinetic_energy": "O 82%, B 18%", "motion": "shifts BO₃ groups"}, {"frequency_cm-1": 208, "symmetry": "E″", "relative_intensity": null, "raman_active": true, "kinetic_energy": "O 100%", "motion": "turns BO₃ groups"}, {"frequency_cm-1": 213, "symmetry": "E′ (⊥ c)", "relative_intensity": 81, "raman_active": true, "kinetic_energy": "O 69%, Ta 24%"}, {"frequency_cm-1": 226, "symmetry": "A1′", "relative_intensity": null, "raman_active": true, "kinetic_energy": "O 88%", "motion": "turns BO₃ groups"}, {"frequency_cm-1": 242, "symmetry": "A2′", "relative_intensity": null, "raman_active": false, "kinetic_energy": "O 84%"}, {"frequency_cm-1": 257, "symmetry": "E″", "relative_intensity": null, "raman_active": true, "kinetic_energy": "O 100%"}, {"frequency_cm-1": 265, "symmetry": "A2″ (∥ c)", "relative_intensity": 11, "raman_active": false, "kinetic_energy": "O 94%"}, {"frequency_cm-1": 270, "symmetry": "E′ (⊥ c)", "relative_intensity": 0, "raman_active": true, "kinetic_energy": "O 85%"}, {"frequency_cm-1": 280, "symmetry": "E′ (⊥ c)", "relative_intensity": 18, "raman_active": true, "kinetic_energy": "O 73%, Ta 25%"}, {"frequency_cm-1": 295, "symmetry": "E′ (⊥ c)", "relative_intensity": 2, "raman_active": true, "kinetic_energy": "O 95%"}, {"frequency_cm-1": 315, "symmetry": "A1′", "relative_intensity": null, "raman_active": true, "kinetic_energy": "O 64%, Ta 34%"}, {"frequency_cm-1": 371, "symmetry": "E′ (⊥ c)", "relative_intensity": 3, "raman_active": true, "kinetic_energy": "O 87%"}, {"frequency_cm-1": 434, "symmetry": "A1′", "relative_intensity": null, "raman_active": true, "kinetic_energy": "O 99%"}, {"frequency_cm-1": 471, "symmetry": "E″", "relative_intensity": null, "raman_active": true, "kinetic_energy": "O 100%", "motion": "stretches Ta–O"}, {"frequency_cm-1": 490, "symmetry": "A2″ (∥ c)", "relative_intensity": 59, "raman_active": false, "kinetic_energy": "O 98%", "motion": "stretches Ta–O"}, {"frequency_cm-1": 599, "symmetry": "E′ (⊥ c)", "relative_intensity": 10, "raman_active": true, "kinetic_energy": "O 87%", "motion": "bends BO₃ groups"}, {"frequency_cm-1": 613, "symmetry": "A2′", "relative_intensity": null, "raman_active": false, "kinetic_energy": "O 100%", "motion": "stretches Ta–O"}, {"frequency_cm-1": 628, "symmetry": "E′ (⊥ c)", "relative_intensity": 0, "raman_active": true, "kinetic_energy": "O 85%", "motion": "bends BO₃ groups"}, {"frequency_cm-1": 666, "symmetry": "A2″ (∥ c)", "relative_intensity": 3, "raman_active": false, "kinetic_energy": "B 82%, O 18%", "motion": "bends BO₃ groups"}, {"frequency_cm-1": 666, "symmetry": "A1″", "relative_intensity": null, "raman_active": false, "kinetic_energy": "B 82%, O 18%", "motion": "bends BO₃ groups"}, {"frequency_cm-1": 771, "symmetry": "E′ (⊥ c)", "relative_intensity": 65, "raman_active": true, "kinetic_energy": "O 85%", "motion": "stretches Ta–O"}, {"frequency_cm-1": 1032, "symmetry": "A2′", "relative_intensity": null, "raman_active": false, "kinetic_energy": "O 100%", "motion": "stretches B–O symmetrically"}, {"frequency_cm-1": 1056, "symmetry": "A1′", "relative_intensity": null, "raman_active": true, "kinetic_energy": "O 100%", "motion": "stretches B–O symmetrically"}, {"frequency_cm-1": 1200, "symmetry": "E′ (⊥ c)", "relative_intensity": 100, "raman_active": true, "kinetic_energy": "B 74%, O 26%", "motion": "stretches B–O antisymmetrically"}, {"frequency_cm-1": 1274, "symmetry": "E′ (⊥ c)", "relative_intensity": 50, "raman_active": true, "kinetic_energy": "B 64%, O 36%", "motion": "stretches B–O antisymmetrically"}]}}, "structure": {"cell": {"a": 8.85, "c": 3.94}, "sites": [["In", "3f", 0.393, 0, 0], ["Ta", "3g", 0.7522, 0, 0.5], ["B", "2d", "1/3", "2/3", 0.5], ["O", "3f", 0.7414, 0, 0], ["O", "3g", 0.1772, 0, 0.5], ["O", "6k", 0.1917, 0.6909, 0.5]], "relaxed_in": "r²SCAN", "starting_structure": "a calculated one from the Open Quantum Materials Database"}, "ground_state": {"method": "r²SCAN", "program": "dft", "energy_above_hull_meV_per_atom": 117, "magnetic_order": "none"}, "notes_on_the_results": {"notes": ["The second strongest line, at 213 cm⁻¹, is 81% as strong as the strongest, so a small error could make them change places. No line or strength counts as a value, since the structure is unstable.", "The Born charges, as means over directions and each element's atoms, are 2.29 for In, 7.84 for Ta, 3.10 for B and −3.05 for O. A line's dipole needn't follow from the mean Born charges, since their principal values run from 1.64 to 2.76 for In, from 0.63 to 4.34 for B and from −6.78 to −1.53 for O.", "An imaginary frequency means that in r²SCAN the crystal would distort along that vibration. Moving the atoms along the vibration at 70i cm⁻¹ would lower the space group to P31m."]}, "run_times": {"this_property": ["r²SCAN DFPT Γ-point phonons, permittivity and Born charges with their ground state (20 atoms, 63 k-points, further k-points of its own for the field's response): 1.9 min on 16 vCPUs (Intel Xeon)."]}}